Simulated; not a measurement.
{"formula": "Pt2Zn", "space_group": "P2/m", "property": "Bader charges", "method": {"name": "r²SCAN, with Bader's analysis of the density", "program": "our DFT code", "known_error": "In our tests on over 100 crystals, our DFT code's and VASP's mean charges of an element differed by 0.01 e in the median, and by about 0.3 e at most, in perchlorates, where our DFT code's match a calculation with all the electrons."}, "notes": ["Sites are numbered by element in the order of the structure's list, and are given only where an element's atoms differ by 0.05 e or more.", "A Bader charge is not an oxidation state: in a salt it's usually smaller, and in an alloy it also counts how the atoms share the space.", "Our own script averages the atoms' charges, and gives any maximum of the density on a bond between two like atoms of a non-metal or metalloid to those atoms.", "Electrons between the atoms, as in an electride, count as an atom's unless the density has a maximum there.", "The values leave out spin–orbit coupling."], "structure": {"cell": {"a": 4.654, "b": 2.807, "c": 6.715, "beta": 94.7}, "sites": [["Pt", "1a", 0, 0, 0], ["Pt", "1e", 0.5, 0.5, 0], ["Pt", "2m", 0.294, 0, 0.6501], ["Zn", "2n", 0.1981, 0.5, 0.3247]], "relaxed_in": "r²SCAN", "starting_structure": "a calculated one from the Open Quantum Materials Database"}, "values": {"mean_charges_e": {"Pt": -0.36, "Zn": 0.71}, "charges_of_unlike_sites_e": {"Pt1": -0.32, "Pt2": -0.17, "Pt3": -0.47}, "mean_basin_volumes_Å3": {"Pt": 16.9, "Zn": 10.0}}, "ground_state": {"method": "r²SCAN", "program": "our DFT code", "energy_above_hull_meV_per_atom": 0, "magnetic_order": "none"}, "run_times": {"this_property": ["Our DFT code, r²SCAN single point with Bader charges (6 atoms, 972 k-points): 33 s on 4 vCPUs (AMD EPYC)."]}}